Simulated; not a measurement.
{"formula": "YRuSb2", "space_group": "P4/nmm", "property": "relaxed structure and formation energy", "method": {"name": "r²SCAN", "program": "dft", "known_error": "On compounds other than oxides and halides in our tests, it missed measured formation enthalpies by 0.06 eV per atom and volumes by 1.6% on average. Its competing phases and elements may have used any of our builds. Put on one zero, their energies agreed within 0.13 meV per atom in nine of ten, but about one magnetic run in fifty ended in another state."}, "notes": ["A learned potential took the relaxation's first steps, and DFT finished it. No distortion of lower symmetry was looked for, except any that an order of spins or orbitals brings, so the crystal may be unstable against one.", "The values with spin–orbit coupling rest on a further run, with no atom moved. All the others leave it out.", "The hull is built from a list of measured and predicted phases of these elements, in the same method. Most of those were relaxed by a learned potential and then loosely by DFT, which in a few left the potential's cell as it was.", "In our tests the cohesive energies of 22 transition metals missed by 0.4 eV per atom on average, and a compound carries its elements' errors in proportion.", "The states at the Fermi level are averaged over about 0.1 eV.", "A label such as Sb1 counts that element's sites, in the structure's order.", "The formation energy is relative to hcp Y (ferromagnetic in r²SCAN, unlike the real metal; the moments lower that metal by about 40 meV per Y atom), hcp Ru and rhombohedral Sb.", "Our list of phases has no other structure of this formula, so none was compared."], "structure": {"origin_choice": 2, "cell": {"a": 4.384, "c": 9.589}, "sites": [["Y", "2c", 0.25, 0.25, 0.244], ["Ru", "2a", 0.75, 0.25, 0], ["Sb", "2b", 0.75, 0.25, 0.5], ["Sb", "2c", 0.25, 0.25, 0.8515]], "relaxed_in": "r²SCAN", "before_relaxation": {"source": "a calculated one from the Alexandria database", "space_group": "P4/nmm", "origin_choice": 2, "cell": {"a": 4.4, "c": 9.595}, "sites": [["Y", "2c", 0.25, 0.25, 0.2421], ["Ru", "2a", 0.75, 0.25, 0], ["Sb", "2b", 0.75, 0.25, 0.5], ["Sb", "2c", 0.25, 0.25, 0.8481]]}}, "values": {"formation_energy_eV_per_atom": -0.723, "energy_above_hull_meV_per_atom": 83, "cohesive_energy_eV_per_atom": 4.6, "band_gap_eV": 0.0, "states_at_fermi_level_per_eV_per_atom": 0.32, "unenhanced_sommerfeld_coefficient_mJ_per_K2_per_mol_of_atoms": 0.75, "density_g_per_cm3": 7.81, "volume_Å3_per_atom": 23.04, "magnetic_order": "none", "formation_energy_with_spin_orbit_eV_per_atom": -0.721, "band_gap_with_spin_orbit_eV": 0.0, "states_at_fermi_level_with_spin_orbit_per_eV_per_atom": 0.32, "dimensions_of_bonding": 3, "is_polar": false, "nearest_neighbours_Å": {"Ru–Sb": 2.61, "Sb–Sb": 3.1, "Y–Ru": 3.21}, "neighbours": {"Y": "4 Ru at 3.21 Å and 8 Sb (4 at 3.23 and 4 at 3.29 Å) [1 more Sb at 3.76 Å]", "Ru": "4 Sb at 2.61 Å, 4 Ru at 3.10 Å and 4 Y at 3.21 Å", "Sb1": "4 Sb at 3.10 Å and 4 Y at 3.29 Å", "Sb2": "4 Ru at 2.61 Å and 4 Y at 3.23 Å [1 more Y at 3.76 Å]"}, "lowest_mixture_of_other_formulas": [{"formula": "YSb", "space_group": "Fm-3m", "share_of_atoms": 0.5, "formation_energy_eV_per_atom": -1.399, "structure_is_from": "the Materials Project"}, {"formula": "RuSb2", "space_group": "Pnnm", "share_of_atoms": 0.375, "formation_energy_eV_per_atom": -0.286, "structure_is_from": "the Materials Project"}, {"formula": "Ru", "share_of_atoms": 0.125}], "energy_above_that_mixture_meV_per_atom": 83}, "notes_on_the_results": {"notes": ["No lower state came from starting with parallel or opposed spins."]}, "run_times": {"relaxation_and_ground_state": ["The learned potential PET-MAD, first guess at the structure, which DFT may not use (8 atoms): 9 s on 4 vCPUs (Intel Xeon).", "r²SCAN single point, 10 runs: from 7 s (8 atoms, 196 k-points, light settings) to 30 s (16 atoms, 98 k-points, spin-polarised, light settings) on 4 vCPUs (AMD EPYC), summing to 2.3 min.", "r²SCAN single point, 2 runs (16 atoms, spin-polarised, light settings): 13 s (100 k-points) and 13 s (96 k-points) on 16 vCPUs (AMD EPYC).", "r²SCAN relaxation (8 atoms, 196 k-points, 6 steps): 23 s on 4 vCPUs (AMD EPYC).", "r²SCAN single point with band energies (8 atoms, 256 k-points, bands at 126 k-points): 23 s on 4 vCPUs (AMD EPYC).", "r²SCAN single point with density of states (8 atoms, 147 k-points, 1,176-point k-mesh for the density of states): 17 s on 4 vCPUs (AMD EPYC).", "r²SCAN+SOC single point with density of states (8 atoms, 147 k-points, 1,176-point k-mesh for the density of states): 21 s on 16 vCPUs (AMD EPYC).", "Together these used 26 vCPU-minutes."]}}